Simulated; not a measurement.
{"formula": "Ag2ZnPdF6", "space_group": "P2_1/c", "property": "elastic stiffness", "method": {"name": "r²SCAN, from the stresses under strains of about 1% with the atoms relaxed, at 0 K", "program": "dft", "known_error": "In our tests of r²SCAN on semiconductors and insulators without moments, the bulk modulus was typically 6% from the measured one (167 crystals), and the shear modulus 4%, mostly too high (57)."}, "notes": ["The constants are the independent ones, in Voigt's notation, with x along a and y in the plane of a and b.", "The first three moduli are a polycrystal's, as Hill's means of Reuss's and Voigt's bounds, and they give the sound speeds and the Debye temperature. The hydrostatic bulk modulus is a single crystal's, in the limit of zero pressure. The minimum conductivity is Cahill's estimate of what vibrations alone would carry in the same solid fully disordered, at high temperature, and isn't the crystal's.", "An elastically stable crystal can still have unstable vibrations.", "The remaining notes are on the crystal's structure and ground state.", "r²SCAN puts Cu's and Ag's filled d levels too high, so such a compound's gap is typically 1 to 2 eV too narrow, and can close."], "caution": "Some of these results are doubtful; see the notes after them.", "structure": {"cell": {"a": 4.825, "b": 5.543, "c": 10.47, "beta": 106.77}, "sites": [["Ag", "4e", 0.231, 0.0365, 0.7203], ["Zn", "2a", 0, 0, 0], ["Pd", "2d", 0.5, 0, 0.5], ["F", "4e", 0.1675, 0.2128, 0.419], ["F", "4e", 0.2408, 0.7322, 0.4194], ["F", "4e", 0.2797, 0.0247, 0.1732]], "relaxed_in": "r²SCAN", "starting_structure": "a calculated one from the Alexandria database"}, "values": {"bulk_modulus_GPa": 67.8, "shear_modulus_GPa": 16.8, "young_modulus_GPa": 46.7, "poisson_ratio": 0.39, "elastically_stable": true, "elastic_constants_GPa": {"C11": 99.8, "C12": 71.8, "C13": 63.2, "C22": 99.2, "C23": 53.3, "C33": 80.6, "C44": 19.8, "C55": 32.3, "C66": 16.7, "C15": 29.9, "C25": 16.0, "C35": 7.6, "C46": 8.1}, "density_g_per_cm3": 6.21, "hydrostatic_bulk_modulus_GPa": 62.6, "bulk_modulus_bounds_GPa": [62.6, 72.9], "shear_modulus_bounds_GPa": [13.8, 19.8], "universal_anisotropy_index": 2.3, "bulk_over_shear_modulus": 4.02, "young_moduli_along_x_y_z_GPa": [24.3, 45.5, 34.5], "linear_compressibilities_along_x_y_z_per_TPa": [6.32, 3.9, 5.74], "longitudinal_sound_speed_km_per_s": 3.81, "transverse_sound_speed_km_per_s": 1.65, "mean_sound_speed_km_per_s": 1.86, "debye_temperature_K": 233, "minimum_lattice_thermal_conductivity_W_per_m_K": 0.7}, "ground_state": {"method": "r²SCAN", "program": "dft", "energy_above_hull_meV_per_atom": 16, "magnetic_order": "none"}, "notes_on_the_results": {"notes": ["The crystal is so anisotropic that its polycrystal's shear modulus, and what follows from that, is only a rough guide."]}, "run_times": {"this_property": ["r²SCAN relaxation in a fixed cell for the elastic constants, 9 runs (20 atoms, 72 k-points): from 16 s (1 step) to 59 s (4 steps) on 16 vCPUs (Intel Xeon), summing to 4.8 min."]}}